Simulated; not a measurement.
{"formula": "Mg(CH2N5)2·4H2O", "space_group": "P-1", "property": "relaxed structure and formation energy", "method": {"name": "r²SCAN+rVV10", "program": "dft", "known_error": "On molecular and organic crystals with hydrogen in our tests, none with a Hubbard U, it put 14 formation energies 0.1 eV per atom below their measured enthalpies, and made volumes 5% too small, on average. Its competing phases and elements may have used any of our builds. Put on one zero, their energies agreed within 0.13 meV per atom in nine of ten, but about one magnetic run in fifty ended in another state."}, "notes": ["A learned potential took the relaxation's first steps, and DFT finished it. No distortion of lower symmetry was looked for, except any that an order of spins or orbitals brings, so the crystal may be unstable against one.", "The hull is built from a list of measured and predicted phases of these elements, in the same method. Most of those were relaxed by a learned potential and then loosely by DFT, which in a few left the potential's cell as it was.", "The formation energy leaves out zero-point energy, which matters with so much hydrogen, and in our tests those of compounds rich in N–H bonds lay 0.06 to 0.19 eV per atom below their measured enthalpies.", "The cohesive energy is relative to free atoms, and not to free molecules.", "An organic compound can lie far above the hull and still keep, since its bonds change only over high barriers.", "A label such as O1 counts that element's sites, in the structure's order.", "The formation energy is relative to hcp Mg, graphite, O₂ molecules, N₂ molecules and H₂ molecules.", "Our list of phases has no other structure of this formula, so none was compared.", "In a crystal of molecules, the gap in r²SCAN+rVV10 was typically 35 to 45% narrower than by G₀W₀ in our tests."], "values": {"formation_energy_eV_per_atom": -0.553, "energy_above_hull_meV_per_atom": 137, "cohesive_energy_eV_per_atom": 4.16, "band_gap_eV": 4.26, "gap_is_direct": true, "least_direct_gap_eV": 4.26, "density_g_per_cm3": 1.79, "volume_Å3_per_atom": 8.48, "magnetic_order": "none", "dimensions_of_bonding": 0, "is_polar": false, "nearest_neighbours_Å": {"O–H": 0.97, "N–H": 1.02, "N–N": 1.3, "C–N": 1.33, "Mg–O": 2.05}, "neighbours": {"Mg": "4 O (2 at 2.05 and 2 at 2.06 Å) and 2 N at 2.18 Å [MgO₄N₂ octahedron, angles 87 to 93°]", "C": "3 N (1 at 1.33, 1 at 1.34 and 1 at 1.37 Å)", "O1 and O2": "2 H at 0.97 to 0.99 Å (105 to 106° apart) and 1 Mg at 2.05 to 2.06 Å", "N1": "2 N at 1.30 and 1.35 Å (111° apart) and 1 Mg at 2.18 Å", "N2 and N4": "1 C at 1.33 to 1.34 Å and 1 N at 1.34 to 1.35 Å (C–N–N 104 to 105°)", "N3": "2 H at 1.02 and 1.03 Å (112° apart) and 1 C at 1.37 Å", "N5": "2 N at 1.30 and 1.34 Å (109° apart)", "H1": "1 N at 1.02 Å, facing 1 O at 2.51 Å (N–H···O 175°)", "H2, H3 and H6": "1 O at 0.97 to 0.99 Å, facing 1 N at 1.82 to 1.99 Å (O–H···N 162 to 177°)", "H4": "1 N at 1.03 Å, facing 1 N at 1.94 Å (N–H···N 164°)", "H5": "1 O at 0.99 Å, facing 1 N at 1.74 Å (O–H···N 171°)"}, "lowest_mixture_of_other_formulas": [{"formula": "NH3", "space_group": "P2_13", "share_of_atoms": 0.368, "formation_energy_eV_per_atom": -0.365, "structure_is_from": "the Materials Project"}, {"formula": "NH4CH2O2N", "space_group": "Ibam", "share_of_atoms": 0.19, "formation_energy_eV_per_atom": -0.731, "structure_is_from": "the Materials Project"}, {"formula": "N2", "space_group": "P4_2/mnm", "share_of_atoms": 0.184, "formation_energy_eV_per_atom": -0.047, "structure_is_from": "the Materials Project"}, {"formula": "MgCO3", "space_group": "R-3c", "share_of_atoms": 0.172, "formation_energy_eV_per_atom": -2.26, "structure_is_from": "the Materials Project"}, {"formula": "C3H6N6", "space_group": "P2_1/c", "share_of_atoms": 0.086, "formation_energy_eV_per_atom": -0.23}], "energy_above_that_mixture_meV_per_atom": 137}, "structure": {"cell": {"a": 5.857, "b": 7.367, "c": 7.061, "alpha": 105.92, "beta": 110.98, "gamma": 107.17}, "sites": [["Mg", "1a", 0, 0, 0], ["C", "2i", 0.0298, 0.4323, 0.6957], ["O", "2i", 0.2834, 0.0297, 0.2959], ["O", "2i", 0.2868, 0.1038, 0.9015], ["N", "2i", 0.0443, 0.3179, 0.1502], ["N", "2i", 0.1549, 0.637, 0.8294], ["N", "2i", 0.1554, 0.3148, 0.6334], ["N", "2i", 0.2361, 0.6481, 0.364], ["N", "2i", 0.2745, 0.4851, 0.2639], ["H", "2i", 0.0365, 0.1971, 0.4763], ["H", "2i", 0.2455, 0.1827, 0.8116], ["H", "2i", 0.2927, 0.9019, 0.3036], ["H", "2i", 0.3446, 0.4039, 0.6594], ["H", "2i", 0.4653, 0.147, 0.4083], ["H", "2i", 0.4851, 0.182, 0.0041]], "relaxed_in": "r²SCAN+rVV10", "before_relaxation": {"source": "a calculated one from the Materials Cloud three-dimensional crystals database, as copied in the data set Massive Atomic Diversity", "space_group": "P-1", "cell": {"a": 5.882, "b": 7.29, "c": 7.333, "alpha": 106.16, "beta": 112.74, "gamma": 106.28}, "sites": [["Mg", "1a", 0, 0, 0], ["C", "2i", 0.0437, 0.4286, 0.6935], ["O", "2i", 0.2849, 0.0279, 0.2935], ["O", "2i", 0.288, 0.1162, 0.9174], ["N", "2i", 0.0395, 0.3227, 0.159], ["N", "2i", 0.1618, 0.6372, 0.8223], ["N", "2i", 0.1768, 0.3149, 0.6394], ["N", "2i", 0.223, 0.6581, 0.3651], ["N", "2i", 0.2667, 0.4963, 0.2696], ["H", "2i", 0.0627, 0.1943, 0.4829], ["H", "2i", 0.2481, 0.1876, 0.8182], ["H", "2i", 0.2803, 0.8966, 0.3101], ["H", "2i", 0.3734, 0.407, 0.6747], ["H", "2i", 0.4749, 0.1433, 0.4076], ["H", "2i", 0.4936, 0.1928, 0.0192]]}}, "notes_on_the_results": {"notes": ["The strongest bonds, judged by their lengths, form separate MgC₂O₄N₁₀H₁₂ groups, and the shortest contact between those is N–H at 1.74 Å. Between atoms other than H it is O–N at 2.72 Å.", "No moments survive from a start with parallel spins.", "The band gap is direct, at the zone-boundary point k = (−0.5, 0.5, 0.5). The conduction bands are as low at a point near k = (−0.27, 0.36, 0.37), to within 0.01 eV. Here k is in the reciprocal axes of the conventional cell."]}, "run_times": {"relaxation_and_ground_state": ["The learned potential PET-MAD, first guess at the structure, which DFT may not use (29 atoms): 19 s on 4 vCPUs (AMD EPYC).", "r²SCAN+rVV10 single point (29 atoms, 36 k-points, spin-polarised): 7 s on 16 vCPUs (AMD EPYC).", "r²SCAN+rVV10 relaxation, 2 runs (29 atoms): 9 s (175 k-points, 2 steps) and 15 s (36 k-points, 13 steps) on 16 vCPUs (AMD EPYC).", "r²SCAN+rVV10 single point with band energies, 3 runs (29 atoms, 36 k-points): from 6 s (bands at 15 k-points) to 10 s (bands at 156 k-points) on 16 vCPUs (AMD EPYC), summing to 24 s.", "Together these used 16 vCPU-minutes."]}}